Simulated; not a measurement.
{"formula": "RuAl2", "space_group": "Fddd", "property": "Raman spectrum", "method": {"name": "harmonic modes at Γ, from force constants, Born charges and Raman tensors by perturbation theory in r²SCAN, with Placzek's formula for a powder's areas at 532 nm and 300 K, off resonance", "program": "The DFT code, with our own scripts for the modes, their symmetries and their areas", "known_error": "In our tests on 40 insulators, half of 110 measured Raman lines were met within 1.4%, and nine in ten within 7%."}, "notes": ["Strongest means of largest area. Widths aren't calculated, and a narrow line may stand taller.", "The remaining notes are on the crystal's structure and ground state.", "In an intermetallic compound, boride, carbide or silicide of a transition metal, the gap in r²SCAN can be too wide as well as too narrow."], "caution": "Some of these results are doubtful; see the notes after them.", "structure": {"origin_choice": 2, "cell": {"a": 4.706, "b": 7.979, "c": 8.783}, "sites": [["Ru", "8a", 0.125, 0.125, 0.125], ["Al", "16f", 0.125, 0.454, 0.125]], "relaxed_in": "r²SCAN", "starting_structure": "a calculated one from the Materials Project"}, "values": {"lines_allowed_by_symmetry": 9, "strongest_line_cm-1": null, "strongest_line_percent_of_area": null, "strongest_line_efficiency_1e-9_per_cm_per_sr": null, "total_efficiency_1e-9_per_cm_per_sr": null, "lines": [{"frequency_cm-1": 185, "symmetry": "B3g", "area_percent_of_strongest": null, "kinetic_energy_and_motion": "Ru 93%"}, {"frequency_cm-1": 211, "symmetry": "B2g", "area_percent_of_strongest": null, "kinetic_energy_and_motion": "Al 70%, Ru 30%"}, {"frequency_cm-1": 232, "symmetry": "B1g", "area_percent_of_strongest": null, "kinetic_energy_and_motion": "Ru 94%"}, {"frequency_cm-1": 249, "symmetry": "B3g", "area_percent_of_strongest": null, "kinetic_energy_and_motion": "Al 93%"}, {"frequency_cm-1": 356, "symmetry": "Ag", "area_percent_of_strongest": null, "kinetic_energy_and_motion": "Al 100%"}, {"frequency_cm-1": 420, "symmetry": "B3g", "area_percent_of_strongest": null, "kinetic_energy_and_motion": "Al 100%"}, {"frequency_cm-1": 476, "symmetry": "B1g", "area_percent_of_strongest": null, "kinetic_energy_and_motion": "Al 100%"}], "other_lines_cm-1": [247, 385], "optical_modes_by_where_symmetry_allows_them": {"Raman": "Ag + 3B1g + 2B2g + 3B3g", "infrared": "2B1u + B2u + 2B3u", "neither Raman nor infrared": "Au"}, "mean_electronic_permittivity": 19.5}, "ground_state": {"method": "r²SCAN", "program": "dft", "energy_above_hull_meV_per_atom": 0, "magnetic_order": "none"}, "notes_on_the_results": {"notes": ["Of the 9 lines, 7 are described in full.", "In r²SCAN the crystal has almost no gap, so any laser would be in resonance. So the lines' areas are unsettled, and nothing that rests on them counts as a value.", "By the unsettled areas, the line of largest area, at 249 cm⁻¹ and of symmetry B3g, has an efficiency of 3427 × 10⁻⁹ per cm and steradian, and 30% of the area of all the lines. Together, they have 11396 in the same unit.", "The line at 185 cm⁻¹ is 97% as strong as the strongest, so a small error could make them change places.", "With a least direct gap of only 1.32 eV in r²SCAN, the Raman strengths are rough, and in our test a gap of 1.2 eV gave ZnO the wrong strongest line. They grow fast as a gap narrows, so any error in the gap shows in them, and a laser of 2.33 eV that is near the real gap, or above it, gives other strengths, by resonance.", "A separate calculation of its harmonic spectrum, by frozen waves, found no imaginary mode at its own wavevectors."]}, "run_times": {"this_property": ["r²SCAN DFPT Γ-point phonons, permittivity and Born charges with their ground state (6 atoms, 256 k-points, 256-point k-mesh for the field's response in a reduced basis): 1.7 min on 16 vCPUs (AMD EPYC).", "r²SCAN DFPT Raman tensors and χ⁽²⁾ with their ground state (6 atoms, 5×5×5 k-mesh, 8×8×8 k-mesh for the field's response in a reduced basis): 3.5 min on 16 vCPUs (AMD EPYC).", "Together these used 82 vCPU-minutes."]}}